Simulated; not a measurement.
{"formula": "SrBi2Ta2O9", "space_group": "Cmc2_1", "property": "spin–orbit splittings at the band edges", "method": {"name": "r²SCAN with spin–orbit coupling", "program": "dft", "known_error": "In our tests on 11 semiconductors with no atom heavier than tellurium, r²SCAN's split-off energies were typically 5% under the measured ones (in Carrier and Wei, arXiv:cond-mat/0403409), while its gaps are usually too narrow, and its spin splittings have had only one test against measurement (Sakano et al., arXiv:1205.3005)."}, "notes": ["The bands, and so the gap, were made self-consistent with spin–orbit coupling, with no atom moved.", "Coordinates of k are in the reciprocal axes of the conventional cell.", "The remaining notes are on the crystal's structure and ground state.", "A crystal with this formula and space group has been made, but this one began from another, predicted structure, and needn't have the same arrangement of atoms.", "Without spin–orbit coupling, a wide gap in r²SCAN+rVV10 of an oxide of Bi is typically within about 10% of the measured edge of absorption.", "With spin–orbit coupling a gap in r²SCAN+rVV10 is usually too narrow, so it needn't be nearer the real one than the gap without."], "values": {"r²SCAN_gap_without_the_coupling_eV": 2.72, "r²SCAN_gap_with_the_coupling_eV": 2.43, "valence_top_at": "near k = (0.17, 0, 0)", "conduction_bottom_at": "near k = (0.12, 0.49, 0.35)", "valence_spin_splitting_meV": 0, "valence_spin_splitting_coefficient_α_eV_Å": "under 0.05", "conduction_spin_splitting_meV": 130}, "measured": ["Measured: band gap 3.94 eV (photoconductivity)."], "structure": {"cell": {"a": 30.001, "b": 5.529, "c": 5.512}, "sites": [["Sr", "4a", 0, 0.2452, 0], ["Bi", "8b", 0.1978, 0.2712, 0.4362], ["Ta", "8b", 0.0691, 0.2536, 0.4998], ["O", "4a", 0, 0.2088, 0.4981], ["O", "8b", 0.0556, 0.499, 0.7497], ["O", "8b", 0.0685, 0.0012, 0.2477], ["O", "8b", 0.131, 0.3241, 0.4983], ["O", "8b", 0.2154, 0.39, 0.7851]], "relaxed_in": "r²SCAN+rVV10", "starting_structure": "a calculated one from the Alexandria database"}, "ground_state": {"method": "r²SCAN+rVV10", "program": "dft", "energy_above_hull_meV_per_atom": 120, "magnetic_order": "none"}, "notes_on_the_results": {"notes": ["Without the coupling, neither edge is a threefold level that lies clear of the other bands, so no split-off energy is given.", "Spins at the valence edge: the band's two branches lie within 1 meV of each other. Near Γ they have no splitting that is linear in k, or one with a coefficient under 0.05 eV Å.", "Spins at the conduction edge: the band's two branches lie 133 meV apart. The edge lies 0.184 Å⁻¹ from the zone-boundary point k = (0.5, 0.5, 0.5), where time reversal makes them meet, and 187 meV lower than the band there. That is more than the splitting, so the edge has been moved by something else, and no linear coefficient describes it. Close to that point the band's branches part by 2αk, with α of 1.98 eV Å along [0 0 1] and next to nothing across it, which doesn't count as the edge's.", "The remaining notes are on the crystal's structure and ground state.", "The crystal lies 120 meV per atom above another structure of this formula, a measured one (COD 1525918) in space group Cmc2_1 too but with its atoms arranged differently."]}, "run_times": {"this_property": ["r²SCAN single point (28 atoms, 20 k-points): 32 s on 4 vCPUs (AMD EPYC).", "r²SCAN single point (28 atoms, 96 k-points): 19 s on 16 vCPUs (AMD EPYC).", "r²SCAN single point with band energies, 3 runs (28 atoms, 20 k-points): from 20 s (bands at 35 k-points) to 26 s (bands at 48 k-points) on 16 vCPUs (AMD EPYC), summing to 71 s.", "r²SCAN+SOC single point with band energies (28 atoms, 20 k-points, with a search for the band edges over many further k-points): 2.7 min on 16 vCPUs (AMD EPYC).", "Together these used 69 vCPU-minutes."]}}